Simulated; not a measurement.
{"formula": "Mg2Co3Ge", "space_group": "R-3m", "property": "relaxed structure and formation energy", "method": {"name": "r²SCAN", "program": "dft", "known_error": "On magnetic metals in our tests, it missed measured formation enthalpies by 0.08 eV per atom and volumes by 2% on average. Its competing phases and elements may have used any of our builds. Put on one zero, their energies agreed within 0.13 meV per atom in nine of ten, but about one magnetic run in fifty ended in another state."}, "notes": ["A learned potential took the relaxation's first steps, and DFT finished it. No distortion of lower symmetry was looked for, except any that an order of spins or orbitals brings, so the crystal may be unstable against one.", "The hull is built from a list of measured and predicted phases of these elements, in the same method. Most of those were relaxed by a learned potential and then loosely by DFT, which in a few left the potential's cell as it was.", "In our tests the cohesive energies of 22 transition metals missed by 0.4 eV per atom on average, and a compound carries its elements' errors in proportion.", "The states at the Fermi level are averaged over about 0.1 eV.", "The formation energy is relative to hcp Mg, ferromagnetic fcc Co (lower in r²SCAN than its usual form) and diamond Ge.", "Our list of phases has no other structure of this formula, so none was compared.", "r²SCAN puts the magnetic metals Cr, Fe and Co too low in energy beside many of their compounds, so one that has been made can seem unstable, most of all where that element is among its competing phases. In our tests, the formation energies of CoSb, Co₂P, Zr₂Co, HfCo₂, FeGe, FeSi and Cr₃Si lay about 0.1 to 0.2 eV per atom above measured ones, but those of Pt's alloys with Cr or Fe (CrPt₃, FePt, FePt₃ and Fe₃Pt) lay about as far below.", "r²SCAN can give a metal moments that are too large, or that the real one lacks, and can choose the wrong order."], "caution": "Some of these results are doubtful; see the notes after them.", "structure": {"cell": {"a": 4.915, "c": 11.879}, "sites": [["Mg", "6c", 0, 0, 0.3788], ["Co", "9d", 0.5, 0, 0.5], ["Ge", "3a", 0, 0, 0]], "relaxed_in": "r²SCAN", "before_relaxation": {"source": "a calculated one from the Alexandria database", "space_group": "R-3m", "cell": {"a": 4.965, "c": 11.626}, "sites": [["Mg", "6c", 0, 0, 0.3772], ["Co", "9d", 0.5, 0, 0.5], ["Ge", "3a", 0, 0, 0]]}}, "values": {"formation_energy_eV_per_atom": -0.123, "energy_above_hull_meV_per_atom": 53, "cohesive_energy_eV_per_atom": 3.7, "band_gap_eV": 0.0, "states_at_fermi_level_per_eV_per_atom": 0.52, "unenhanced_sommerfeld_coefficient_mJ_per_K2_per_mol_of_atoms": 1.22, "density_g_per_cm3": 5.97, "volume_Å3_per_atom": 13.81, "magnetic_order": "antiferromagnetic", "kind_of_order_is_decided_in_this_method": false, "net_moment_μB_per_formula_unit": 0.0, "dimensions_of_bonding": 3, "is_polar": false, "nearest_neighbours_Å": {"Co–Ge": 2.44, "Mg–Co": 2.85}, "neighbours": {"Mg": "9 Co (6 at 2.85 and 3 at 2.89 Å), 4 Mg (1 at 2.88 and 3 at 3.04 Å) and 3 Ge at 2.89 Å", "Co": "2 Ge at 2.44 Å, 4 Co at 2.46 Å and 6 Mg (4 at 2.85 and 2 at 2.89 Å)", "Ge": "6 Co at 2.44 Å and 6 Mg at 2.89 Å [icosahedron]"}, "lowest_mixture_of_other_formulas": [{"formula": "Mg2Ge", "space_group": "Fm-3m", "share_of_atoms": 0.5, "formation_energy_eV_per_atom": -0.351, "structure_is_from": "the Materials Project"}, {"formula": "Co", "share_of_atoms": 0.5}], "energy_above_that_mixture_meV_per_atom": 53}, "notes_on_the_results": {"notes": ["The relaxed crystal is itself among the listed phases, one from Alexandria.", "The magnetic order is undecided, since the lowest states are too close to rank with confidence."]}, "run_times": {"relaxation_and_ground_state": ["The learned potential PET-OMat, first guess at the structure, which DFT may not use (6 atoms): 8 s on 4 vCPUs (Intel Xeon).", "r²SCAN single point, 6 runs: from 6 s (6 atoms, 5×5×5 k-mesh, spin-polarised) to 26 s (6 atoms, 8×8×8 k-mesh, spin-polarised, light settings) on 4 vCPUs (Intel Xeon), summing to 97 s.", "r²SCAN single point, 7 runs (spin-polarised): from 8 s (12 atoms, 256 k-points, light settings) to 34 s (12 atoms, 500 k-points) on 16 vCPUs, summing to 2.0 min.", "r²SCAN relaxation, 4 runs (spin-polarised): from 6 s (6 atoms, 8×8×8 k-mesh, 6 steps) to 13 s (6 atoms, 10×10×10 k-mesh, 5 steps) on 16 vCPUs, summing to 40 s.", "r²SCAN single point with band energies (12 atoms, 500 k-points, bands at 150 k-points, spin-polarised): 14 s on 16 vCPUs (AMD EPYC).", "Together these used 53 vCPU-minutes."]}}